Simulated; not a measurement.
{"formula": "LaAgMo2O8", "space_group": "I-4", "property": "relaxed structure and formation energy", "method": {"name": "r²SCAN", "program": "dft", "known_error": "On oxides and halides in our tests, it missed measured formation enthalpies by 0.07 eV per atom and volumes by 1% on average. Its competing phases and elements may have used one too. Put on one zero, their energies agreed within 0.13 meV per atom in nine of ten, but about one magnetic run in fifty ended in another state."}, "notes": ["A learned potential took the relaxation's first steps, and DFT finished it. No distortion of lower symmetry was looked for, except any that an order of spins or orbitals brings, so the crystal may be unstable against one.", "The hull is built from a list of measured and predicted phases of these elements, in the same method. Most of those were relaxed by a learned potential and then loosely by DFT, which in a few left the potential's cell as it was.", "In our tests the cohesive energies of 22 transition metals missed by 0.4 eV per atom on average, and a compound carries its elements' errors in proportion.", "A label such as Mo1 counts that element's sites, in the structure's order.", "Our list of phases has no other structure of this formula, so none was compared.", "r²SCAN puts Cu's and Ag's filled d levels too high, so such a compound's gap is typically 0.8 to 1.5 eV too narrow, and can close."], "structure": {"cell": {"a": 5.372, "c": 11.588}, "sites": [["Ag", "2a", 0, 0, 0], ["La", "2c", 0, 0.5, 0.25], ["Mo", "2b", 0, 0, 0.5], ["Mo", "2d", 0, 0.5, 0.75], ["O", "8g", 0.1407, 0.2336, 0.4133], ["O", "8g", 0.1482, 0.7372, 0.832]], "relaxed_in": "r²SCAN", "before_relaxation": {"source": "a calculated one from the Alexandria database", "space_group": "I-4", "cell": {"a": 5.44, "c": 11.767}, "sites": [["Ag", "2a", 0, 0, 0], ["La", "2c", 0, 0.5, 0.25], ["Mo", "2b", 0, 0, 0.5], ["Mo", "2d", 0, 0.5, 0.75], ["O", "8g", 0.138, 0.2366, 0.4129], ["O", "8g", 0.1509, 0.7385, 0.8313]]}}, "values": {"formation_energy_eV_per_atom": -2.353, "energy_above_hull_meV_per_atom": 0, "cohesive_energy_eV_per_atom": 5.75, "band_gap_eV": 2.82, "gap_is_direct": false, "least_direct_gap_eV": 2.87, "density_g_per_cm3": 5.63, "volume_Å3_per_atom": 13.93, "magnetic_order": "none", "dimensions_of_bonding": 3, "is_polar": false, "nearest_neighbours_Å": {"Mo–O": 1.78, "La–O": 2.49, "Ag–O": 2.53}, "neighbours": {"Ag": "8 O (4 at 2.53 and 4 at 2.60 Å) [AgO₈ triangular dodecahedron]", "La": "8 O (4 at 2.49 and 4 at 2.54 Å) [LaO₈ triangular dodecahedron]", "Mo1": "4 O at 1.78 Å [MoO₄ tetrahedron]", "Mo2": "4 O at 1.78 Å [MoO₄ tetrahedron, angles 107 to 115°]", "O1": "1 Mo at 1.78 Å, 1 La at 2.49 Å and 1 Ag at 2.60 Å", "O2": "1 Mo at 1.78 Å, 1 Ag at 2.53 Å and 1 La at 2.54 Å"}, "shortest_distances_of_other_pairs_Å": {"Ag–Mo": 3.8, "La–Mo": 3.8, "Ag–La": 3.95, "Mo–Mo": 3.95}, "lowest_mixture_of_other_formulas": [{"formula": "La2Mo3O12", "space_group": "C2/c", "share_of_atoms": 0.708, "formation_energy_eV_per_atom": -2.736, "structure_is_from": "the Materials Project"}, {"formula": "Ag2MoO4", "space_group": "Fd-3m", "share_of_atoms": 0.292, "formation_energy_eV_per_atom": -1.314, "structure_is_from": "the Materials Project"}], "energy_above_that_mixture_meV_per_atom": -32}, "notes_on_the_results": {"notes": ["Through its 8 O, Ag shares edges with 4 La, and corners with 8 Mo. Through its 8 O, La shares edges with 4 Ag, and corners with 8 Mo. Through its 4 O, each Mo shares corners with 4 Ag and 4 La.", "The formation energy is relative to fcc Ag, double hcp La, bcc Mo and O₂ molecules.", "The relaxed crystal is itself among the listed phases, one from Alexandria.", "No moments survive from a start with parallel spins.", "The band gap is indirect, from a point near k = (0.12, 0.14, 1) to a point near k = (0, 0, 0.58). The least direct gap lies at a point near k = (0.04, 0.02, 0.83). Here k is in the reciprocal axes of the conventional cell."]}, "run_times": {"relaxation_and_ground_state": ["The learned potential PET-MAD, first guess at the structure, which DFT may not use (12 atoms): 14 s on 4 vCPUs (Intel Xeon).", "r²SCAN single point, 2 runs (12 atoms): 13 s (75 k-points, spin-polarised) and 17 s (245 k-points) on 4 vCPUs (AMD EPYC).", "r²SCAN relaxation (12 atoms, 75 k-points, 5 steps): 16 s on 4 vCPUs (AMD EPYC).", "r²SCAN single point with band energies, 5 runs (12 atoms, 75 k-points): from 9 s (bands at 7 k-points) to 23 s (bands at 82 k-points) on 4 vCPUs (AMD EPYC), summing to 65 s.", "Together these used 8.3 vCPU-minutes."]}}